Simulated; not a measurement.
{"formula": "Sr3AgSn3", "space_group": "C2/m", "property": "Mössbauer parameters", "of": {"nucleus": "119Sn"}, "method": {"name": "r²SCAN", "program": "dft", "known_error": "In our tests its isomer shifts missed 27 measured ones by 0.12 mm/s on average, and its splittings were typically a quarter off, and too large for tin(II)."}, "notes": ["The parameters are for atoms at rest. Velocities are for the γ ray of 23.87 keV. The splitting has the sign of eQVzz, for the excited level's tabulated quadrupole moment Q of −132 mb (Stone, IAEA, INDC(NDS)-0833, 2021). A site's number counts its element's sites in the structure's order.", "The isomer shift is against CaSnO₃ or SnO₂, from the density at the nucleus by a straight line that is fitted to the measured shifts of 27 sites. How well it ranks similar crystals hasn't been tested.", "Spin–orbit coupling is left out, which can move the gradients at and beside Sn. In our tests it moved some heavy elements' by next to nothing, and Bi's in Bi₂Se₃ by over half.", "Where the asymmetry is near 1, the signs and Vzz's axis say little."], "structure": {"cell": {"a": 11.876, "b": 4.959, "c": 16.079, "beta": 110.45}, "sites": [["Sr", "4i", 0.047, 0, 0.3865], ["Sr", "4i", 0.0977, 0, 0.9201], ["Sr", "4i", 0.2453, 0, 0.2305], ["Ag", "4i", 0.249, 0, 0.6073], ["Sn", "4i", 0.3697, 0, 0.4564], ["Sn", "4i", 0.3877, 0, 0.9239], ["Sn", "4i", 0.4611, 0, 0.7663]], "relaxed_in": "r²SCAN", "starting_structure": "a calculated one from the Alexandria database"}, "values": {"sites": {"Sn1": {"isomer_shift_mm_per_s": 1.97, "quadrupole_splitting_mm_per_s": -1.03, "Vzz_1e21_V_per_m2": 12.4, "asymmetry": 0.09, "Vzz_axis": "at 70° to its shortest bond (to Ag)"}, "Sn2": {"isomer_shift_mm_per_s": 1.97, "quadrupole_splitting_mm_per_s": 1.31, "Vzz_1e21_V_per_m2": 13.7, "asymmetry": 0.97}, "Sn3": {"isomer_shift_mm_per_s": 1.95, "quadrupole_splitting_mm_per_s": -1.5, "Vzz_1e21_V_per_m2": 17.8, "asymmetry": 0.34, "Vzz_axis": "towards a neighbouring Sn"}}, "mean_isomer_shift_mm_per_s": 1.96}, "ground_state": {"method": "r²SCAN", "program": "dft", "energy_above_hull_meV_per_atom": 3, "magnetic_order": "none"}, "notes_on_the_results": {"notes": ["At Sn2 the asymmetry is so near 1 that the quadrupole splitting and Vzz have no sign.", "By Löwdin's projections, Sn1's valence shell holds 1.40 s and 3.09 p electrons, of which the p orbital along the axis of Vzz holds 0.89 electrons, and the two across it 1.10 each on average; Sn2's valence shell holds 1.33 s and 3.00 p electrons, of which the p orbital along the axis of Vzz holds 1.16 electrons, and the two across it 0.92 each on average; Sn3's valence shell holds 1.36 s and 3.17 p electrons, of which the p orbital along the axis of Vzz holds 0.84 electrons, and the two across it 1.16 each on average. These counts move charge from anions to cations, so they compare only between sites with like neighbours, and to about 0.03 electron. In our tests such counts followed large changes of a gradient, but not always those of about 10%. In a few test crystals an s electron was worth about +3.6 mm/s of shift, and a p electron −0.4."]}, "run_times": {"this_property": ["r²SCAN single point with electric field gradients, 2 runs (14 atoms): 26 s (225 k-points) and 39 s (432 k-points) on 16 vCPUs.", "r²SCAN single point (14 atoms, 225 k-points): 31 s on 16 vCPUs (AMD EPYC).", "Together these used 26 vCPU-minutes."]}}